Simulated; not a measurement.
{"formula": "SrPd2Au", "space_group": "R-3m", "property": "optical response and colour of a metal", "method": {"name": "r²SCAN", "program": "dft", "known_error": "In our tests on 21 metals, its reflectance near 633 nm missed the measured one by 4 percentage points in the median, but by 19 to 28 in copper, TiN and AuAl₂, and in an earlier test by 38 in VN."}, "notes": ["The spectrum is that of independent particles, without local fields or spin–orbit coupling. The free electrons' damping isn't calculated, but taken as 0.1 eV. The transitions between bands are smeared by 0.1 eV, and their lifetimes, which would smooth peaks and dips, are left out.", "A reflectance is a flat surface's at normal incidence, and the colour is that of its mirror reflection in daylight. They and ε are means over polarisations. The film is free-standing and has that mean ε, and the sunlight is AM1.5G. The sphere is far smaller than the wavelength, and a value for a range is a mean over photon energy.", "r²SCAN puts the filled d bands of Au too high, so any transitions from them begin too low, in a true metal by some tenths of an eV.", "The lowest plasmon is taken as the first energy at which ε₁ rises through zero with an ε₂ under 2, or under 5 if that zero is sharp. The strongest peak of energy loss can lie far higher."], "structure": {"cell": {"a": 5.578, "c": 26.946}, "sites": [["Sr", "3a", 0, 0, 0], ["Sr", "6c", 0, 0, 0.1386], ["Pd", "18h", 0.1654, 0.8346, 0.2496], ["Au", "3b", 0, 0, 0.5], ["Au", "6c", 0, 0, 0.3329]], "relaxed_in": "r²SCAN", "starting_structure": "a calculated one from the Alexandria database"}, "values": {"unscreened_plasma_energy_of_free_electrons_eV": 3.02, "least_unscreened_plasma_energy_over_polarisations_eV": 2.81, "polarisation_of_plasmon_and_onset": "along c", "lowest_plasmon_eV": 7.37, "interband_onset_eV": null, "reflectance_percent": {"450 nm": 52, "550 nm": 56, "633 nm": 58, "650 nm": 58}, "permittivity_at_633_nm": {"ε1": -3.2, "ε2": 21}, "interband_ε2": {"0.5 eV": 36, "0.75 eV": 25, "1 eV": 23, "1.25 eV": 32, "1.5 eV": 29, "2 eV": 21, "3 eV": 9.5, "5 eV": 4.7}, "plasmonic_quality_−ε1/ε2_at_633_nm": 0.15, "colour_CIELAB": {"L*": 80, "a*": 0, "b*": 4, "C*": 4}, "sunlight_absorbed_by_an_opaque_piece_percent": 44, "daylight_through_a_10_nm_film_percent": 25, "width_of_hyperbolic_range_eV": 0.0, "absorption_of_a_small_sphere_in_water_um2_per_um3": {"400 to 700 nm": 18, "700 to 1350 nm": 4.3}, "mean_interband_ε2_from_800_to_2500_nm": 28}, "ground_state": {"method": "r²SCAN", "program": "dft", "energy_above_hull_meV_per_atom": 0, "magnetic_order": "none"}, "notes_on_the_results": {"notes": ["The free electrons' plasma energy is 3.02 eV (2.8 across c and 3.4 along c). The plasmon is given for light polarised along c, where the crystal conducts best. That polarisation's ε₁ first rises through zero at 0.54 eV, but with an ε₂ of 52 that is too damped to count as a plasmon. The lowest zero that is sharp, or has little loss, is the plasmon at 7.37 eV. By axis, the lowest plasmons are: none under 8 eV (a zero at 0.75 eV is too damped) across c and 7.37 eV (a zero at 0.54 eV is too damped) along c.", "Up to 8 eV, the mean ε₂ of the transitions between bands has a local peak of 33 at 1.3 eV. For light polarised along c, the ε₂ of the transitions between bands is already over 1 at 0.3 eV, the lowest energy that is looked at, so no onset is given. A clear window, in which it stays under 1 just above the plasmon, is looked for only where the plasmon lies under 5 eV.", "At 633 nm, depending on the polarisation, it reflects 55% across c and 63% along c, a contrast of 7 points by the unrounded values.", "The absorption of a small sphere of it in water has no strong, clear peak between 0.5 and 5 eV, but rises to 78 μm² per μm³ by 5 eV. The sphere's plasmon needs ε₁ near −3.5 and a small ε₂.", "From 1.27 eV to 1.89 eV, ε₁ is negative for one polarisation and positive for another, and that is the widest of several such stretches. But to count as hyperbolic it has to be larger in size than ε₂ in both, and no such range is 0.05 eV wide. Within that stretch it comes nearest at 1.53 eV, where ε is 6.2 + 26i across c and −7.7 + 34i along c."]}, "run_times": {"this_property": ["r²SCAN single point with independent-particle optics (12 atoms, 256 k-points, 213 bands, k·p interpolation between the k-points): 2.7 min on 4 vCPUs (AMD EPYC)."]}}